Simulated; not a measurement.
{"formula": "LaZn3As3", "space_group": "Pnma", "property": "self-trapping of a carrier as a small polaron", "of": {"carrier": "electron"}, "method": {"name": "r²SCAN supercell at one k-point, searched from several distortions in PBEsol, with the carrier's self-interaction avoided by taking its energy from an orbital of the distorted, neutral cell and its forces from a run with a twentieth of it", "program": "VASP 6.6.1, with our DFT code for the permittivities", "known_error": "In 34 cases in oxides and halides, of which only three were free holes, it agreed with measurement on whether a carrier traps itself."}, "notes": ["Only a few of the crystal's bonds and sites were distorted, so a trap elsewhere isn't ruled out."], "caution": "Some of these results are doubtful; see the notes after them.", "values": {"trapping_energy_eV": 0.0}, "structure": {"cell": {"a": 12.613, "b": 4.1, "c": 11.563}, "sites": [["La", "4c", 0.1622, 0.25, 0.0602], ["Zn", "4c", 0.0511, 0.25, 0.7655], ["Zn", "4c", 0.2211, 0.25, 0.3485], ["Zn", "4c", 0.4339, 0.25, 0.9643], ["As", "4c", 0.138, 0.25, 0.5664], ["As", "4c", 0.3543, 0.25, 0.7634], ["As", "4c", 0.4139, 0.25, 0.382]], "relaxed_in": "r²SCAN", "starting_structure": "a measured one from the Crystallography Open Database"}, "ground_state": {"method": "r²SCAN", "program": "our DFT code", "energy_above_hull_meV_per_atom": 0, "magnetic_order": "none"}, "notes_on_the_results": {"notes": ["The supercell has 84 atoms, and its images lie 11.6 Å apart. In that cell, at one mean-value k-point, away from Γ, VASP relaxed five starting distortions with PBEsol, in which none bound the electron, and then the likeliest of them with r²SCAN. In r²SCAN, at that k-point, the undistorted cell's lowest empty orbital is 49% on La, 27% on As and 25% on Zn, counting only what lies within spheres about the atoms, which would miss much of it if it is s-like.", "No self-trapped electron was found. From the likeliest starting structure it spread too far to count as localised in both functionals, even when the forces that it exerts on the atoms were artificially increased. So the trapping energy is given as 0. A large polaron, wider than the cell, isn't ruled out.", "A starting distortion around a single atom was calculated for La and Zn, and for no other element. Much of the conduction-band bottom lies on La, whose 4f levels r²SCAN puts too low, so the result is less certain than usual.", "Another form of this crystal is 3 meV per atom lower, so this one may be unstable to a distortion that this supercell can't hold.", "The remaining notes are on the crystal's structure and ground state.", "In r²SCAN, a gap as narrow as this crystal's is often half the real one, or less."]}, "run_times": {"this_property": ["Our DFT code, r²SCAN single point (28 atoms, 20 k-points): 16 s on 4 vCPUs (Intel Xeon 6975P-C).", "Our DFT code, r²SCAN DFPT permittivity and Born charges with their ground state (28 atoms, 12 k-points): 12 min on 16 vCPUs (Intel Xeon).", "Our DFT code, r²SCAN DFPT Γ-point phonons with their ground state (28 atoms, 12 k-points): 39 min on 16 vCPUs (Intel Xeon)."]}}